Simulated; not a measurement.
{"formula": "Sb(SO4)F3", "space_group": "P2_12_12_1", "property": "Bader charges", "method": {"name": "r²SCAN+rVV10, with Bader's analysis of the density", "program": "our DFT code", "known_error": "In our tests on over 100 crystals, our DFT code's and VASP's mean charges of an element differed by 0.01 e in the median, and by about 0.3 e at most, in perchlorates, where our DFT code's match a calculation with all the electrons."}, "notes": ["A Bader charge is not an oxidation state: in a salt it's usually smaller, and in an alloy it also counts how the atoms share the space.", "Our own script averages the atoms' charges, and gives any maximum of the density on a bond between two like atoms of a non-metal or metalloid to those atoms.", "The values leave out spin–orbit coupling.", "The remaining notes are on the crystal's structure and ground state.", "The gap in r²SCAN+rVV10 is typically 20 to 30% too narrow, by our tests."], "caution": "The crystal's structure or ground state is in some doubt; see the notes after the results.", "values": {"mean_charges_e": {"Sb": 3.32, "S": 4.05, "O": -1.34, "F": -0.67}, "mean_basin_volumes_Å3": {"Sb": 8.5, "S": 3.6, "O": 14.8, "F": 15.6}}, "structure": {"cell": {"a": 5.706, "b": 8.361, "c": 10.012}, "sites": [["Sb", "4a", 0.2206, -0.0131, 0.5708], ["S", "4a", 0.0438, 0.8034, 0.8311], ["O", "4a", 0.1804, 0.2086, 0.6534], ["O", "4a", 0.0385, 0.923, 0.9445], ["O", "4a", 0.0085, 0.401, 0.7924], ["O", "4a", 0.2498, 0.2895, 0.3249], ["F", "4a", 0.0358, 1.04, 0.1906], ["F", "4a", 0.2401, 0.2141, -0.0061], ["F", "4a", 0.0309, 0.535, 1.0399]], "relaxed_in": "r²SCAN+rVV10", "starting_structure": "a calculated one from the Materials Project"}, "ground_state": {"method": "r²SCAN+rVV10", "program": "our DFT code", "energy_above_hull_meV_per_atom": 0, "magnetic_order": "none"}, "notes_on_the_results": {"notes": ["The remaining notes are on the crystal's structure and ground state.", "The crystal's relaxation moved far from the starting structure.", "The crystal's strongest bonds, judged by their lengths, formed chains before its relaxation, and now form a three-dimensional network."]}, "run_times": {"this_property": ["Our DFT code, r²SCAN+rVV10 single point with Bader charges (36 atoms, 90 k-points): 35 s on 16 vCPUs (AMD EPYC)."]}}